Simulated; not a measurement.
{"formula": "C46H26Cl6", "space_group": "P-1", "property": "orbital make-up of the electronic states", "method": {"name": "r²SCAN+rVV10, with Löwdin's projections of the states", "program": "our DFT code", "known_error": "In our tests on 61 crystals, our DFT code and VASP agreed within 0.05 eV on a centre and 1 point on a share nine times in ten, but another choice of orbitals often changes a share by 10 to 60% of itself, and typically moves a centre by 0.1 eV, or by 0.3 for an early metal's d and 0.7 for a metal's p."}, "notes": ["Our DFT code projects the states on free atoms' orbitals, made orthogonal by Löwdin's method, and our own script averages over energy, so counts and shares are approximate.", "A shell's centre is the mean energy of the middle 80% of its filled states, over all its element's atoms, and its marks are the means around their 10% and 90% points. Its count includes its share of the bonds, so a formally empty shell has one too.", "Energies are from the valence-band top, and states are counted down to −12 eV, or −17 for C 2p and Cl 3p. A shell may have gaps between its marks, so its centre is a mean and needn't be a level. Weight in a distant band can pull a mark far out, and the centre too.", "The shares of the highest filled and the lowest empty state are means over any states that are degenerate with them. Those within 0.3 eV can differ, since a flatter band nearby can outweigh that state.", "The rest of the states lies in shells that aren't named, such as most elements' outer s, or in no orbital, as between the atoms."], "caution": "The crystal's structure or ground state is in some doubt; see the notes after the results.", "values": {"filled_shells": {"C 2p": {"electrons_per_atom": 3.0, "centre_eV": null, "lower_mark_eV": null, "upper_mark_eV": -2.3}, "H 1s": {"electrons_per_atom": 0.7, "centre_eV": -6.95, "lower_mark_eV": -10.8, "upper_mark_eV": -4.1}, "Cl 3p": {"electrons_per_atom": 5.1, "centre_eV": -4.72, "lower_mark_eV": -8.2, "upper_mark_eV": -3.3}}, "shares_within_0.3_eV_of_the_valence_band_top_percent": {"C 2p": 98, "the rest": 1}, "shares_within_0.3_eV_of_the_conduction_band_bottom_percent": {"C 2p": 98, "the rest": 1}, "shares_of_the_highest_filled_state_percent": {"C 2p": 98, "the rest": 2}, "shares_of_the_lowest_empty_state_percent": {"C 2p": 98, "the rest": 1}}, "structure": {"cell": {"a": 8.93, "b": 9.79, "c": 11.288, "alpha": 107.76, "beta": 111.5, "gamma": 91.93}, "sites": [["C", "2i", 0.0381, 0.1464, 0.4092], ["C", "2i", 0.0513, 0.0002, 0.3774], ["C", "2i", 0.0697, 0.6438, 0.5806], ["C", "2i", 0.0737, 0.2517, 0.7416], ["C", "2i", 0.0758, 0.7085, 0.32], ["C", "2i", 0.09, 0.1038, 0.7149], ["C", "2i", 0.0994, 0.3939, 0.5098], ["C", "2i", 0.1086, 0.8016, 0.6438], ["C", "2i", 0.1676, 0.2598, 0.5033], ["C", "2i", 0.1696, 0.5379, 0.5909], ["C", "2i", 0.1867, 0.8458, 0.1025], ["C", "2i", 0.2037, 0.9613, 0.4434], ["C", "2i", 0.2124, 0.8119, 0.4128], ["C", "2i", 0.2376, 0.0511, 0.7696], ["C", "2i", 0.2473, 0.9037, 0.7367], ["C", "2i", 0.3189, 0.2217, 0.5665], ["C", "2i", 0.3344, 0.0755, 0.5385], ["C", "2i", 0.3429, 0.5751, 0.6867], ["C", "2i", 0.3305, 0.3653, 0.1317], ["C", "2i", 0.3832, 0.5871, 0.8215], ["C", "2i", 0.3697, 0.375, 0.2655], ["C", "2i", 0.4677, 0.5959, 0.6444], ["C", "2i", 0.4545, 0.3837, 0.0885], ["H", "2i", 0.0852, 0.5939, 0.2976], ["H", "2i", 0.1058, 0.8463, 0.1546], ["H", "2i", 0.1788, 0.335, 0.8104], ["H", "2i", 0.204, 0.3425, 0.0614], ["H", "2i", 0.2739, 0.3585, 0.2999], ["H", "2i", 0.2865, 0.5747, 0.8557], ["H", "2i", 0.3269, 0.778, 0.461], ["H", "2i", 0.3465, 0.1292, 0.8406], ["H", "2i", 0.3628, 0.8704, 0.7825], ["H", "2i", 0.4229, 0.3036, 0.6402], ["H", "2i", 0.4508, 0.0469, 0.5907], ["H", "2i", 0.4367, 0.5885, 0.5401], ["H", "2i", 0.4257, 0.3754, -0.0157], ["Cl", "2i", 0.0665, 0.8099, 0.9288], ["Cl", "2i", 0.3045, 0.7059, 0.1239], ["Cl", "2i", 0.311, 0.0184, 0.1751]], "relaxed_in": "r²SCAN+rVV10", "starting_structure": "a measured one from the Crystallography Open Database"}, "ground_state": {"method": "r²SCAN+rVV10", "program": "our DFT code", "energy_above_hull_meV_per_atom": 183, "magnetic_order": "none"}, "notes_on_the_results": {"notes": ["Part of C 2p lies far down, among the s bands, which pull its lower mark down to −12.4 eV, and can pull its centre too, which comes out at −6.39 eV, so neither is given as a value.", "The remaining notes are on the crystal's structure and ground state.", "In r²SCAN+rVV10, a gap as narrow as this crystal's is often half the real one, or less."]}, "run_times": {"this_property": ["Our DFT code, r²SCAN+rVV10 single point with density of states (78 atoms, 48 k-points, 252-point k-mesh for the density of states): 8.5 min on 16 vCPUs (Intel Xeon)."]}}